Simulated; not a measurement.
{"formula": "LaYAuGa", "space_group": "F-43m", "property": "relaxed structure and formation energy", "method": {"name": "r²SCAN", "program": "dft", "known_error": "On alloys and other crystals with few anions or none in our tests, it missed measured formation enthalpies by 0.05 eV per atom and volumes by 1.5% on average. Its competing phases and elements may have used any of our builds. Put on one zero, their energies agreed within 0.13 meV per atom in nine of ten, but about one magnetic run in fifty ended in another state."}, "notes": ["A learned potential took the relaxation's first steps, and DFT finished it. No distortion of lower symmetry was looked for, except any that an order of spins or orbitals brings, so the crystal may be unstable against one.", "The values with spin–orbit coupling rest on a further run, with no atom moved. All the others leave it out.", "The hull is built from a list of measured and predicted phases of these elements, in the same method. Most of those were relaxed by a learned potential and then loosely by DFT, which in a few left the potential's cell as it was.", "In our tests the cohesive energies of 22 transition metals missed by 0.4 eV per atom on average, and a compound carries its elements' errors in proportion.", "The states at the Fermi level are averaged over about 0.1 eV.", "The formation energy is relative to double hcp La, hcp Y (ferromagnetic in r²SCAN, unlike the real metal; the moments lower that metal by about 40 meV per Y atom), fcc Au and α-Ga.", "Our list of phases has no other structure of this formula, so none was compared."], "structure": {"cell": {"a": 7.398}, "sites": [["La", "4a", 0, 0, 0], ["Y", "4b", 0.5, 0.5, 0.5], ["Au", "4c", 0.25, 0.25, 0.25], ["Ga", "4d", 0.75, 0.75, 0.75]], "relaxed_in": "r²SCAN", "before_relaxation": {"source": "a calculated one from the Alexandria database", "space_group": "F-43m", "cell": {"a": 7.424}, "sites": [["La", "4a", 0, 0, 0], ["Y", "4b", 0.5, 0.5, 0.5], ["Au", "4c", 0.25, 0.25, 0.25], ["Ga", "4d", 0.75, 0.75, 0.75]]}}, "values": {"formation_energy_eV_per_atom": -0.718, "energy_above_hull_meV_per_atom": 115, "cohesive_energy_eV_per_atom": 4.3, "band_gap_eV": 0.0, "states_at_fermi_level_per_eV_per_atom": 0.5, "unenhanced_sommerfeld_coefficient_mJ_per_K2_per_mol_of_atoms": 1.17, "density_g_per_cm3": 8.11, "volume_Å3_per_atom": 25.31, "magnetic_order": "none", "formation_energy_with_spin_orbit_eV_per_atom": -0.724, "band_gap_with_spin_orbit_eV": 0.0, "states_at_fermi_level_with_spin_orbit_per_eV_per_atom": 0.53, "dimensions_of_bonding": 3, "is_polar": false, "nearest_neighbours_Å": {"La–Au": 3.2, "La–Ga": 3.2, "Y–Au": 3.2}, "neighbours": {"La": "4 Au at 3.20 Å, 4 Ga at 3.20 Å and 6 Y at 3.70 Å", "Y": "4 Au at 3.20 Å, 4 Ga at 3.20 Å and 6 La at 3.70 Å", "Au": "4 Y at 3.20 Å and 4 La at 3.20 Å", "Ga": "4 La at 3.20 Å and 4 Y at 3.20 Å"}, "shortest_distances_of_other_pairs_Å": {"Au–Ga": 3.7}, "lowest_mixture_of_other_formulas": [{"formula": "LaAu", "space_group": "Cmcm", "share_of_atoms": 0.5, "formation_energy_eV_per_atom": -0.9, "structure_is_from": "the Materials Project"}, {"formula": "YGa", "space_group": "Cmcm", "share_of_atoms": 0.5, "formation_energy_eV_per_atom": -0.764, "structure_is_from": "the Materials Project"}], "energy_above_that_mixture_meV_per_atom": 115}, "notes_on_the_results": {"notes": ["No lower state came from starting with parallel or opposed spins."]}, "run_times": {"relaxation_and_ground_state": ["The learned potential PET-MAD, first guess at the structure, which DFT may not use (4 atoms): 15 s on 4 vCPUs (AMD EPYC).", "r²SCAN single point, 9 runs: from 7 s (4 atoms, 432 k-points, light settings) to 39 s (8 atoms, 216 k-points, spin-polarised, light settings) on 4 vCPUs (Intel Xeon), summing to 2.3 min.", "r²SCAN relaxation, 2 runs (4 atoms, 4 steps): 11 s (7×7×7 k-mesh) and 32 s (13×13×13 k-mesh) on 4 vCPUs (Intel Xeon).", "r²SCAN single point with band energies (4 atoms, 432 k-points, bands at 83 k-points): 19 s on 4 vCPUs (Intel Xeon).", "r²SCAN single point with density of states (4 atoms, 11×11×11 k-mesh): 12 s on 4 vCPUs (Intel Xeon).", "r²SCAN+SOC single point with density of states (4 atoms, 11×11×11 k-mesh): 22 s on 16 vCPUs (Intel Xeon).", "Together these used 21 vCPU-minutes."]}}